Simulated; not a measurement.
{"formula": "Li3AmTe3", "space_group": "R-3", "property": "band gap", "method": {"name": "HSE06, without phonons or spin–orbit coupling", "program": "our DFT code", "known_error": "We have no test on such magnets, and in our tests on four magnetic dioxides of actinides HSE06 missed the measured gap by 0.3 eV on average."}, "notes": ["The least direct gap is taken within one spin.", "With americium this gap may depend on the code: in our one test, of its diiodide, VASP's was 0.4 eV narrower than our DFT code's.", "HSE06's band edges were sought on its k-mesh, at points where the ground state's bands lie at or near their edges, and where its own levels pointed to a narrower gap. So a place that symmetry doesn't fix is usually taken from those bands, and is only rough.", "HSE06 with spin–orbit coupling isn't set up here for magnets.", "Spin–orbit coupling, which is left out, splits a partly filled f shell, and may change this gap markedly.", "Coordinates of k are in the reciprocal axes of the conventional cell.", "The remaining notes are on the crystal's structure and ground state.", "Nearly all the compounds of Am from which the hull is built are copies of like elements' compounds, so a missing competing phase is likelier than usual.", "A partly filled 5f shell has several states in r²SCAN, and a calculation can end in one that is up to 0.1 eV per atom above the lowest, with another gap and another ranking of the magnetic orders. In our tests, r²SCAN's volumes for metals with moments on americium ran from 4 to 15% too large. In our tests against measurement, r²SCAN bound trivalent americium too weakly, by about 0.8 eV for each Am atom, and tetravalent by 0.4. So it can make americium divalent where it really isn't.", "The ground state's moments on americium are the spins alone, without the orbital moments that spin–orbit coupling brings. In trivalent americium, the usual kind, the orbital moment cancels the spin, so americium may really have no moment.", "DFT can miss strong correlation in the 5f bands of americium, so the real states at the Fermi level may be quite different.", "r²SCAN+rVV10 can give a metal moments that are too large, or that the real one lacks, and can choose the wrong order."], "caution": "Some of these results are doubtful; see the notes after them.", "structure": {"cell": {"a": 7.902, "c": 21.984}, "sites": [["Li", "18f", 0.0062, 0.3141, 0.1221], ["Am", "6c", 0, 0, 0.3343], ["Te", "18f", 0.0038, 0.3563, 0.9168]], "relaxed_in": "r²SCAN+rVV10", "starting_structure": "a guess, made by putting other elements into another crystal's structure, with its cell estimated from like compounds, by learned potentials and a fit to DFT's volumes"}, "values": {"band_gap_eV": 0.47, "gap_type": "indirect", "valence_top_at": "Γ", "conduction_bottom_at": "zone-boundary point k = (0, 0.5, 1)", "least_direct_gap_eV": 0.78, "least_direct_gap_at": "near k = (0.11, 0.09, 0.23)", "band_gap_with_spin_orbit_eV": null}, "ground_state": {"method": "r²SCAN+rVV10", "program": "our DFT code", "energy_above_hull_meV_per_atom": 66, "band_gap_eV": 0.0, "band_gap_with_spin_orbit_eV": 0.0, "magnetic_order": "ferromagnetic"}, "notes_on_the_results": {"notes": ["Both edges belong to the majority spin.", "HSE06's state is the lower of two that were found with the d or f orbitals filled differently, by 40 meV per atom.", "The remaining notes are on the crystal's structure and ground state.", "Spin–orbit coupling takes the ground state's density of states at the Fermi level from 0.40 to 0.62 per eV per atom. So large a change may come from a sharp peak, and is then unreliable."]}, "run_times": {"this_property": ["Our DFT code, HSE06 single point with band energies (14 atoms, 50 k-points, bands at 8 k-points, spin-polarised): 14 min on 16 vCPUs (Intel Xeon).", "Our DFT code, HSE06 single point with band energies, 7 runs (14 atoms, 50 k-points, spin-polarised): from 6.2 min to 1.8 h (both of those: bands at 8 k-points) on 32 vCPUs (Intel Xeon), summing to 7.8 h.", "Our DFT code, PBEsol+U single point, 3 runs (14 atoms, 2×2×2 k-mesh, spin-polarised): 12 to 64 s each on 4 vCPUs (Intel Xeon), summing to 89 s.", "Our DFT code, PBEsol+U search for the lowest filling of the orbitals (14 atoms, 2×2×2 k-mesh, spin-polarised, light settings): 8 s on 4 vCPUs (Intel Xeon).", "Together these used 254 vCPU-hours."]}}